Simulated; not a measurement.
{"formula": "PrHo3S6", "space_group": "P2_1/m", "property": "point defect", "of": {"defect": "interstitial H"}, "method": {"name": "HSE06 supercell at one k-point, with the atoms held where r²SCAN left them after a search in PBEsol, and corrected for its size", "program": "VASP 6.6.1, with our DFT code for the band gap and the permittivities, and pydefect 0.10.1 for the correction", "known_error": "Hydrogen's levels were 0.09 eV from measured ones on average in eight semiconductors."}, "notes": ["Charges from +1 to −1 were calculated, in a supercell of 60 atoms whose images lie 11.0 Å apart. There, at one mean-value k-point, away from Γ, VASP relaxed eleven defect structures with PBEsol, and then, with r²SCAN, the best at each charge that the defect held. A relaxation stops, often at its first step in the second functional, once it is predicted to gain under 4 meV more in the first or 8 meV in the second, and that gain is counted. One that runs out of steps may have up to 50 meV left. The size correction (after Kumagai and Oba) uses a static permittivity of 14.3 to 17.0 by axis.", "VASP then ran HSE06 on three of the defect's structures and on the perfect cell, with the atoms held. Those are the states that were stable in r²SCAN or might become so, and the hybrid hasn't tested any other charge. The valence-band top is the perfect cell's highest level, moved by r²SCAN's step from its k-point to the true top, and the gap of 1.8 eV is HSE06's by our DFT code. The 4f electrons of Pr and Ho are held in the core, so any band edge, level or trapping that they would bring is left out.", "Only its likeliest places were calculated, so a lower one may have been missed. Only the nearest neighbours are listed, so longer bonds may be left out.", "The remaining notes are on the crystal's structure and ground state.", "Pr and Ho are calculated as trivalent, with their 4f electrons held in the core, so those moments and levels are left out. Their PAW files are pslibrary's, regenerated with an added f projector that was set by agreement with VASP.", "The gap in r²SCAN is typically 20 to 30% too narrow, by our tests."], "structure": {"cell": {"a": 11.043, "b": 3.979, "c": 11.321, "beta": 108.8}, "sites": [["Pr", "2e", 0.0497, 0.25, 0.1954], ["Ho", "2e", 0.1615, 0.25, 0.5871], ["Ho", "2e", 0.4421, 0.25, 0.3328], ["Ho", "2e", 0.6797, 0.25, 0.0019], ["S", "2e", 0.1195, 0.25, 0.9635], ["S", "2e", 0.3943, 0.25, 0.558], ["S", "2e", 0.4778, 0.25, 0.1115], ["S", "2e", 0.7332, 0.25, 0.7715], ["S", "2e", 0.8024, 0.25, 0.2514], ["S", "2e", 0.918, 0.25, 0.5928]], "relaxed_in": "r²SCAN", "starting_structure": "a calculated one from the Materials Project"}, "values": {"host_band_gap_eV": 1.79, "stable_charges": [1, -1], "transition_levels": [{"charges": "+1/-1", "above_valence_band_eV": 1.43, "below_conduction_band_eV": 0.35}]}, "ground_state": {"method": "r²SCAN", "program": "our DFT code", "energy_above_hull_meV_per_atom": 0, "magnetic_order_without_4f_moments": "none"}, "notes_on_the_results": {"notes": ["As the Fermi level rises through the gap, the defect's charge goes from +1 to −1. (+1/−1) lies 1.43 eV above the valence-band top and 0.35 eV below the conduction-band bottom. It takes more than one electron at once (negative U), and there the charge 0 lies 0.32 eV higher by a hydrogen-like estimate.", "Counting from the valence-band top, the study from r²SCAN's energies, in the same gap, has (+1/−1) at 1.44 eV.", "At a charge of +1, it has 2 S at 1.49 to 1.80 Å. At a charge of −1, it has 2 Ho at 2.15 to 2.49 Å and 1 Pr at 2.17 Å."]}, "run_times": {"this_property": ["Our DFT code, r²SCAN single point (20 atoms, 20 k-points): 22 s on 4 vCPUs (Intel Xeon).", "Our DFT code, HSE06 single point (20 atoms, 36 k-points): 8.8 min on 32 vCPUs (Intel Xeon).", "Our DFT code, r²SCAN single point with band energies (20 atoms, 48 k-points, bands at 4 k-points): 11 s on 16 vCPUs (Intel Xeon).", "Our DFT code, r²SCAN DFPT Γ-point phonons, permittivity and Born charges with their ground state (20 atoms, 48 k-points, 336-point k-mesh for the field's response in a reduced basis): 14 min on 16 vCPUs (AMD EPYC).", "pydefect, finite-size charge corrections, 13 runs: 2 to 3 s each on 4 vCPUs (AMD EPYC), summing to 35 s.", "Its runs, timed or not, include those on the perfect crystal, and the semilocal search for the defect's structures."]}}